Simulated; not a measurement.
{"material": "amorphous SiO₂/largely crystalline HfO₂ with an oxide layer of 75% V and 25% W", "family": "dipole layers between amorphous silica and largely crystalline hafnia", "design": {"dopant": "W", "codopant": "V", "share": 75}, "added_cations_1e14_per_cm2": {"V": 5.44, "W": 1.81}, "method": "Learned potentials made this structure. NEP89 quenched the two films, and PET-MAD relaxed them, and then, with every mass set to 25 u, melted the middle of the stack at 5000 K, held it at 3200 K for 4.5 ps, cooled it to 1400 K in 9 ps and then to 100 K, and relaxed it. r²SCAN at 500 eV (PAW, Γ point, dipole correction) then relaxed it for up to 12 steps, towards 0.12 eV/Å. Atoms tagged 0 stayed where the potentials put them, and those tagged 2 moved as one body. The undoped stacks' and crystalline oxides' values were calculated beforehand in the DFT code, with the same PAW files. A threshold shift is the vacuum step of a blank, which is the same stack with a layer of HfO₂, less this stack's.", "check_against_measurements": "This method missed its check: for six elements, differences between mean shifts were 0.32 V off, where 0.25 was allowed and predicting no change gives 0.44. That supports a large change's direction, and not its size. The other quantities are unchecked. No measured shift was compared for V. No measured shift was compared for W.", "limits": "There is no silicon channel, gate metal or fixed charge, and the layer was put at the interface by hand. The potentials have no explicit long-range electrostatics. PET-MAD's energies favour large dipoles more than r²SCAN's do, so it probably exaggerates differences between layers. The slab's free faces can set its gap. The melt's height is fixed by an assumed volume for each oxide, which the added thickness mostly repeats.", "note": "This is one small glass. Its step scatters from glass to glass by 0.6 to 1.2 V, depending on the layer, so only the mean of many is a prediction. A state's shares are as the DFT code divides it among the atoms, and another division would give other shares.", "zero_of_the_shifts": "The blank only adds HfO₂ to HfO₂, which should shift nothing, yet its vacuum step lies 0.26 ± 0.05 V from that of the stack with no layer, for an unknown cause. So the zero of these shifts is unsure by about that much, and those from the blank were mostly more negative than the measured ones. This layer's mean shift is negative from the blank and positive from the stack with no layer, so the calculation doesn't show which way it moves a threshold.", "threshold_shift_of_all_cells_V": {"mean": -0.19, "standard_error": 0.072, "cells": 119, "mean_from_the_stack_with_no_layer": 0.081}, "r2SCAN": {"vacuum_step_hafnia_less_silica_eV": -0.895, "slab_gap_eV": 2.129, "highest_filled_state_shares": {"O": 0.93, "Si": 0.0, "Hf": 0.05, "V": 0.02, "W": 0.0}, "lowest_empty_state_shares": {"O": 0.25, "Si": 0.01, "Hf": 0.01, "V": 0.74, "W": 0.0}, "threshold_shift_V": -0.724, "largest_force_left_eV_per_angstrom": 0.134, "dopants": {"V": {"effective_coordination_number": 3.88, "oxygen_bond_angstrom": 1.74, "share_of_its_oxygens_on_Si": 0.2, "share_of_its_oxygens_on_Hf": 0.52}, "W": {"effective_coordination_number": 5.12, "oxygen_bond_angstrom": 1.888, "share_of_its_oxygens_on_Si": 0.08, "share_of_its_oxygens_on_Hf": 0.67}}, "Si_O_Si_bridges": 43, "oxygens_on_one_Si": 10, "O_O_bonds": 0}, "structure_from_the_learned_potentials": {"cell_angstrom": [10.5, 10.5, 30.0], "elements": "O O O O O O Si Si O Si Si O Si Si O O O Si O O O O O Si O Si O O O O O O Si O O Si Si Si O Si O O O O Si O O O Si O O Si Si Si O Si O O O Si O Si O O O Si O O O Si O O O Hf O Hf O O Hf O O O O O Hf Hf O O O O O O Hf O Hf O O O O Hf O O O O O O Hf Hf Hf Hf O O Hf O O O Hf Hf O O O Hf O O O Hf Hf Hf O Hf O O O Hf Hf O O Hf O O O O O Hf O V O O O W O O V O O O V O O W V O O V O O O O O O O V O", "tags": "01001011010111000000111110000110010111011001010100001110001000111111111121122112221212221211211211112221111212112222212221212222212112111211211111111111111111111111111111111", "positions_angstrom": [[6.141, 8.973, 7.306], [10.196, 3.786, 12.146], [9.391, 1.949, 9.066], [10.166, 5.298, 6.26], [0.846, 7.63, 9.819], [6.963, 2.756, 8.418], [8.344, 3.216, 9.173], [0.893, 9.74, 12.877], [1.742, 6.793, 5.488], [4.866, 8.79, 10.381], [8.683, 5.002, 6.866], [8.498, 0.323, 11.088], [9.122, 3.733, 13.369], [7.821, 1.104, 14.384], [5.403, 3.307, 6.46], [3.148, 7.397, 7.664], [1.824, 9.548, 7.989], [3.17, 6.574, 6.26], [3.683, 3.306, 8.438], [4.172, 9.455, 9.055], [6.408, 9.118, 10.946], [9.844, 4.027, 14.793], [9.239, 6.39, 11.021], [3.244, 3.492, 9.988], [4.673, 7.21, 10.169], [0.199, 6.823, 6.01], [8.494, 9.266, 6.582], [4.538, 7.1, 5.531], [6.724, 8.22, 5.01], [3.224, 2.042, 10.747], [2.038, 3.286, 12.665], [7.877, 6.436, 6.644], [0.592, 8.653, 8.576], [1.723, 4.075, 10.234], [10.077, 9.801, 9.059], [9.011, 0.41, 9.54], [0.209, 7.111, 11.225], [7.152, 10.309, 11.86], [7.638, 0.006, 8.82], [8.071, 5.257, 11.314], [5.794, 0.72, 12.139], [3.407, 5.007, 6.511], [8.854, 4.558, 8.439], [1.138, 5.956, 11.929], [5.357, 8.448, 5.949], [8.071, 4.911, 12.916], [4.016, 9.436, 6.291], [8.478, 2.261, 13.45], [8.147, 7.855, 5.8], [7.968, 3.675, 6.18], [6.979, 1.038, 6.472], [7.304, 10.127, 7.293], [2.417, 1.785, 12.151], [5.269, 5.723, 9.957], [8.164, 2.644, 19.388], [4.506, 4.257, 7.427], [0.11, 7.644, 7.412], [5.345, 5.358, 8.34], [7.65, 10.263, 13.43], [3.329, 9.028, 7.739], [9.567, 7.525, 5.032], [6.842, 2.643, 6.808], [8.114, 3.742, 10.663], [10.426, 10.262, 14.036], [3.893, 9.404, 11.558], [9.604, 4.332, 16.366], [4.307, 4.578, 10.605], [3.388, 1.186, 13.316], [6.695, 5.832, 10.705], [1.16, 4.335, 11.757], [0.186, 8.488, 12.101], [1.312, 0.572, 11.967], [10.285, 3.53, 24.988], [0.328, 10.063, 15.961], [10.352, 7.652, 20.917], [10.283, 10.221, 23.462], [5.034, 9.103, 23.175], [5.116, 4.814, 19.443], [5.011, 6.253, 20.863], [5.033, 6.381, 22.976], [5.034, 3.851, 23.166], [6.782, 3.532, 24.985], [5.008, 2.038, 20.058], [8.533, 9.106, 23.17], [2.774, 8.638, 18.529], [6.783, 4.97, 23.456], [10.286, 6.337, 24.928], [10.281, 1.088, 24.939], [1.932, 2.118, 18.894], [1.533, 9.101, 23.171], [10.204, 5.148, 21.245], [5.479, 9.979, 19.539], [1.533, 7.629, 24.559], [2.815, 2.641, 21.193], [3.344, 3.636, 19.634], [8.534, 3.856, 23.174], [5.433, 4.778, 16.807], [1.484, 1.175, 16.323], [6.852, 5.395, 21.372], [8.231, 1.092, 17.73], [5.041, 1.13, 22.978], [8.534, 6.383, 22.973], [3.28, 8.777, 24.99], [3.207, 7.467, 20.222], [6.786, 0.41, 21.455], [10.212, 10.46, 21.308], [6.966, 4.409, 18.209], [1.534, 2.382, 24.564], [8.575, 6.462, 20.807], [5.033, 7.63, 24.562], [4.616, 7.128, 15.478], [3.395, 0.084, 18.068], [10.286, 4.968, 23.456], [3.284, 6.334, 24.932], [1.538, 6.378, 22.974], [10.282, 8.778, 24.986], [3.283, 10.215, 23.461], [10.087, 9.209, 19.565], [6.783, 6.338, 24.93], [6.784, 8.779, 24.988], [8.535, 1.136, 22.978], [1.644, 1.117, 20.804], [1.535, 3.849, 23.17], [1.892, 8.864, 16.661], [3.285, 3.528, 24.987], [3.284, 4.967, 23.457], [8.533, 7.633, 24.558], [5.035, 2.384, 24.56], [3.286, 1.086, 24.931], [8.61, 1.376, 20.939], [1.53, 1.129, 22.981], [9.873, 3.104, 17.452], [3.197, 6.386, 17.546], [6.784, 10.221, 23.463], [10.218, 3.849, 19.385], [6.518, 6.719, 17.976], [1.926, 6.829, 15.152], [8.534, 2.383, 24.565], [8.359, 7.97, 19.29], [8.656, 5.185, 19.237], [6.788, 1.088, 24.939], [10.421, 2.398, 20.721], [0.21, 5.474, 16.817], [1.519, 6.39, 20.718], [4.038, 1.347, 15.931], [0.902, 7.098, 16.62], [7.136, 9.769, 17.579], [10.137, 7.972, 16.042], [4.592, 3.713, 14.659], [5.148, 2.766, 15.956], [1.529, 9.854, 19.625], [6.674, 2.528, 17.347], [2.802, 1.456, 17.37], [3.257, 5.202, 21.328], [1.55, 4.783, 19.416], [4.754, 9.326, 14.118], [3.213, 7.764, 14.322], [9.958, 10.305, 17.732], [8.097, 4.802, 16.61], [6.526, 8.502, 18.728], [4.772, 6.464, 17.003], [0.934, 7.518, 18.546], [6.228, 7.821, 20.498], [5.112, 0.596, 20.817], [3.452, 0.031, 21.323], [6.402, 1.734, 14.914], [4.778, 8.223, 17.949], [8.448, 0.066, 19.526], [2.2, 9.158, 13.696], [3.845, 3.012, 17.595], [8.708, 0.81, 15.732], [4.438, 10.377, 12.896], [3.546, 6.914, 13.062]]}, "structure_after_r2SCAN": {"cell_angstrom": [10.5, 10.5, 30.0], "elements": "O O O O O O Si Si O Si Si O Si Si O O O Si O O O O O Si O Si O O O O O O Si O O Si Si Si O Si O O O O Si O O O Si O O Si Si Si O Si O O O Si O Si O O O Si O O O Si O O O Hf O Hf O O Hf O O O O O Hf Hf O O O O O O Hf O Hf O O O O Hf O O O O O O Hf Hf Hf Hf O O Hf O O O Hf Hf O O O Hf O O O Hf Hf Hf O Hf O O O Hf Hf O O Hf O O O O O Hf O V O O O W O O V O O O V O O W V O O V O O O O O O O V O", "tags": "01001011010111000000111110000110010111011001010100001110001000111111111121122112221212221211211211112221111212112222212221212222212112111211211111111111111111111111111111111", "positions_angstrom": [[6.141, 8.973, 7.306], [10.21, 3.844, 12.021], [9.391, 1.949, 9.066], [10.166, 5.298, 6.26], [0.867, 7.634, 9.81], [6.963, 2.756, 8.418], [8.341, 3.216, 9.174], [0.844, 9.737, 12.892], [1.742, 6.793, 5.488], [4.838, 8.784, 10.389], [8.683, 5.002, 6.866], [8.504, 0.306, 11.07], [9.185, 3.745, 13.281], [7.816, 1.213, 14.23], [5.403, 3.307, 6.46], [3.148, 7.397, 7.664], [1.824, 9.548, 7.989], [3.17, 6.574, 6.26], [3.683, 3.306, 8.438], [4.172, 9.455, 9.055], [6.383, 9.11, 10.942], [9.953, 3.988, 14.693], [9.254, 6.397, 10.99], [3.266, 3.496, 9.987], [4.649, 7.202, 10.182], [0.199, 6.823, 6.01], [8.494, 9.266, 6.582], [4.538, 7.1, 5.531], [6.724, 8.22, 5.01], [3.193, 2.043, 10.734], [2.016, 3.294, 12.641], [7.877, 6.436, 6.644], [0.592, 8.653, 8.576], [1.767, 4.126, 10.205], [10.077, 9.801, 9.059], [9.016, 0.41, 9.53], [0.218, 7.118, 11.21], [7.127, 10.332, 11.802], [7.638, 0.006, 8.82], [8.08, 5.273, 11.298], [5.786, 0.785, 11.996], [3.407, 5.007, 6.511], [8.854, 4.558, 8.439], [1.168, 5.987, 11.921], [5.357, 8.448, 5.949], [8.113, 4.928, 12.899], [4.016, 9.436, 6.291], [8.579, 2.262, 13.257], [8.147, 7.855, 5.8], [7.968, 3.675, 6.18], [6.979, 1.038, 6.472], [7.304, 10.127, 7.293], [2.382, 1.79, 12.134], [5.275, 5.727, 9.96], [8.235, 3.023, 19.442], [4.506, 4.257, 7.427], [0.11, 7.644, 7.412], [5.345, 5.358, 8.34], [7.567, 10.32, 13.378], [3.329, 9.028, 7.739], [9.567, 7.525, 5.032], [6.842, 2.643, 6.808], [8.078, 3.753, 10.65], [10.363, 10.241, 14.049], [3.874, 9.429, 11.56], [9.729, 4.286, 16.271], [4.346, 4.557, 10.612], [3.372, 1.199, 13.286], [6.705, 5.864, 10.696], [1.192, 4.373, 11.718], [0.18, 8.494, 12.081], [1.295, 0.558, 11.985], [10.433, 3.64, 24.812], [0.686, 9.891, 15.829], [10.461, 7.775, 20.71], [10.431, 10.33, 23.286], [5.182, 9.212, 22.999], [5.271, 4.837, 19.292], [5.183, 6.292, 20.702], [5.181, 6.49, 22.8], [5.182, 3.96, 22.99], [6.929, 3.641, 24.809], [5.157, 2.022, 19.842], [8.681, 9.215, 22.994], [3.007, 8.733, 18.449], [6.931, 5.079, 23.28], [10.434, 6.446, 24.752], [10.429, 1.197, 24.763], [2.126, 2.168, 18.71], [1.68, 9.21, 22.995], [10.343, 5.266, 21.08], [5.572, 9.852, 19.508], [1.68, 7.738, 24.383], [2.989, 2.732, 21.014], [3.454, 3.738, 19.444], [8.682, 3.965, 22.998], [5.667, 4.81, 16.637], [1.693, 1.102, 16.177], [7.001, 5.404, 21.213], [8.443, 1.304, 17.478], [5.189, 1.239, 22.802], [8.681, 6.492, 22.797], [3.428, 8.886, 24.814], [3.412, 7.563, 20.106], [6.956, 0.502, 21.255], [10.36, 10.598, 21.144], [7.14, 4.505, 18.16], [1.681, 2.491, 24.388], [8.605, 6.694, 20.629], [5.181, 7.739, 24.386], [4.72, 7.126, 15.344], [3.626, 0.143, 17.937], [10.433, 5.077, 23.28], [3.432, 6.443, 24.756], [1.686, 6.487, 22.798], [10.43, 8.887, 24.81], [3.431, 10.324, 23.285], [10.221, 9.386, 19.396], [6.93, 6.447, 24.754], [6.932, 8.888, 24.812], [8.682, 1.245, 22.802], [1.781, 1.242, 20.615], [1.683, 3.958, 22.994], [2.248, 8.706, 16.537], [3.432, 3.638, 24.811], [3.432, 5.076, 23.281], [8.68, 7.742, 24.382], [5.183, 2.493, 24.384], [3.434, 1.196, 24.755], [8.749, 1.598, 20.784], [1.677, 1.238, 22.805], [9.876, 3.007, 17.343], [3.419, 6.244, 17.447], [6.932, 10.33, 23.287], [10.299, 4.069, 19.302], [6.653, 6.749, 17.862], [2.086, 6.657, 15.104], [8.682, 2.492, 24.389], [8.513, 8.206, 19.073], [8.808, 5.46, 19.068], [6.936, 1.198, 24.763], [10.585, 2.533, 20.527], [0.416, 5.294, 16.846], [1.65, 6.501, 20.557], [4.249, 1.43, 15.828], [1.158, 6.936, 16.636], [7.237, 9.875, 17.474], [10.421, 7.814, 16.029], [4.516, 3.847, 14.57], [5.26, 2.962, 15.819], [1.682, 9.952, 19.441], [6.849, 2.599, 17.246], [3.009, 1.489, 17.2], [3.41, 5.295, 21.154], [1.686, 4.863, 19.299], [4.726, 9.407, 14.081], [3.249, 7.772, 14.341], [10.13, 10.195, 17.444], [8.274, 4.864, 16.525], [6.657, 8.606, 18.572], [4.955, 6.481, 16.877], [1.222, 7.482, 18.457], [6.59, 7.751, 20.383], [5.252, 0.657, 20.7], [3.591, 0.133, 21.16], [6.461, 2.022, 14.671], [4.927, 8.251, 17.745], [8.743, 0.385, 19.281], [2.068, 9.157, 13.854], [3.96, 3.126, 17.419], [8.64, 0.953, 15.577], [4.47, 10.446, 12.849], [3.553, 7.059, 12.989]]}, "run_times": ["melt and quench of 2 cells with the learned potential PET-MAD, 64 runs (173 atoms): 3,516 to 6,441 s each on 4 vCPUs (AMD EPYC).", "r²SCAN relaxation, 128 runs (173 atoms): 107 to 1,546 s each on 16 vCPUs (AMD EPYC, Intel Xeon).", "HSE06 single point, 4 runs (173 atoms): 647 to 3,188 s each on 16 vCPUs (AMD EPYC, Intel Xeon)."]}